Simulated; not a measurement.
{"formula": "KCoF3", "space_group": "Pm-3m", "property": "relaxed structure and ground state", "method": {"name": "rVV10", "program": "VASP 6.6.1", "in_general": "The crystal is relaxed with density functional theory in VASP, a plane-wave PAW code, using rVV10, a nonlocal van der Waals functional, with spin. DFT starts from a learned potential's guess (PET-MAD or PET-OMat) where that lies near the starting structure, and from the starting structure too where the guess goes far. A few collinear magnetic orders are tried wherever a moment survives, and the relaxation keeps the starting symmetry unless such an order lowers it. All this is at 0 K, for perfectly ordered crystals, without zero-point energy, spin–orbit coupling or a Hubbard U. VASP gives the energies, forces and stresses, and our own optimiser moves the atoms and the cell, with the stress corrected for the finite cutoff.", "caveats": ["This functional's exchange is a GGA's, which makes a magnetic insulator's gap far too narrow, or closes it. In our test rev-vdW-DF2 gave NiCl₂ 1.0 eV, where HSE06 gave 4.2."]}, "notes": ["This functional's exchange is a GGA's, which makes a magnetic insulator's gap far too narrow, or closes it. In our test rev-vdW-DF2 gave NiCl₂ 1.0 eV, where HSE06 gave 4.2."], "caution": "Some of these results are doubtful; see the notes after them.", "values": {"volume_Å3_per_atom": 13.67, "density_g_per_cm3": 3.77, "formation_energy_eV_per_atom": -2.388, "band_gap_eV": 0.79, "least_direct_gap_eV": 0.81, "magnetic_order": "antiferromagnetic", "net_spin_moment_μB_per_formula_unit": 0.0, "largest_atomic_spin_moment_μB": 2.48}, "structure": {"cell": {"a": 4.089}, "sites": [["K", "1a", 0, 0, 0], ["Co", "1b", 0.5, 0.5, 0.5], ["F", "3c", 0, 0.5, 0.5]], "relaxed_in": "rVV10", "starting_structure": "a measured one from the Crystallography Open Database", "before_relaxation": {"space_group": "Pm-3m", "cell": {"a": 4.071}, "sites": [["K", "1a", 0, 0, 0], ["Co", "1b", 0.5, 0.5, 0.5], ["F", "3c", 0, 0.5, 0.5]]}}, "measured": ["Measured at an unlisted temperature: a = 4.071 Å (Knox, Acta Crystallographica 14, 583, 1961; COD 2310428). The relaxed volume is 1.3% larger."], "notes_on_the_results": {"notes": ["Relaxed KCoF₃: space group Pm-3m, 5 atoms in the primitive cell, 13.67 Å³ per atom, 3.77 g/cm³", "Neighbours: K has 12 F at 2.89 Å [KF₁₂ cuboctahedron]. Co has 6 F at 2.04 Å [CoF₆ octahedron]. F has 2 Co at 2.04 Å (180° apart) and 4 K at 2.89 Å. The shortest K–Co distance is 3.54 Å.", "Formation energy: −2.388 eV per atom, from bcc K (space group Im-3m), ferromagnetic hcp Co (space group P6_3/mmc) and F₂ molecules.", "Magnetism: antiferromagnetic, with no net moment. Spins are opposed in all of the Co–Co pairs at 4.09 Å and in none at 5.78 Å. The spins form alternating (111) layers, 2.4 Å apart. The pairs that F bridges at over 140° are Co–F–Co at 4.09 Å (180°), all opposed. The moments within atomic spheres, whose radii are about 0.4 of each atom's shortest bond and so grow with it, are Co ±2.48 μB.", "This is the lowest state found from 19 collinear starts. On one structure close to the final one, rougher runs with fewer k-points give the states these energies in meV per Co, by the share of Co–Co pairs that are opposed: this order (all at 4.09 Å), −227; 2/3 at 4.09 Å, −188; 1/3 at 4.09 Å, −28; parallel, 0. With the full k-points, this state lies 183 meV per Co below parallel spins. Its orbitals stay ordered only under a strain of 1.5%, more than they cause, so that was kept, and its energy is a little above its minimum. In the list, the states at −28 and 0 are metals.", "The starting symmetry leaves electrons in a partly filled degenerate level, so strains that split it were tried too, and led to this state. Parallel spins weren't found with it split alike, so the difference between the two isn't a coupling of spins alone, and isn't counted as one.", "That distortion strains the crystal by up to 1.5%, which is averaged out in the structure above.", "Band gap (rVV10): 0.79 eV, indirect. The least direct gap is 0.81 eV. That is in the zone of the magnetic cell, which is twice as large as the crystal's primitive cell and folds its bands."]}, "run_times": {"this_calculation": ["VASP, rVV10 single point, 28 runs: from 21 s (5 atoms, 256 k-points, light settings) to 4.7 min (10 atoms, 192 k-points, spin-polarised) on 16 vCPUs, summing to 46 min.", "The learned potential PET-OMat, finite-difference Hessian to precondition DFT's relaxation, 6 runs: from 8 s (5 atoms) to 11 s (10 atoms) on 4 vCPUs (Intel Xeon), summing to 56 s.", "VASP, rVV10 relaxation, 6 runs (spin-polarised): from 1.8 min (5 atoms, 7×7×7 k-mesh, 3 steps) to 35 min (10 atoms, 4×4×4 k-mesh, 10 steps) on 16 vCPUs, summing to 69 min.", "VASP, rVV10 single point with band energies (10 atoms, 196 k-points, bands at 123 k-points, spin-polarised): 4.2 min on 16 vCPUs (Intel Xeon).", "Together these used 32 vCPU-hours."]}}